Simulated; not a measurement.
{"formula": "NbV2Al", "space_group": "Fm-3m", "property": "altermagnetism and spin splitting", "method": {"name": "r²SCAN", "program": "dft", "known_error": "Its classing of a given order agreed with a second analysis for all 137 antiferromagnets in our tests, so it is as sure as the calculated order and structure."}, "notes": ["In the calculated order, spins are opposed in all of the V–V pairs at 3.14 Å and in none at 4.44 Å. The real crystal's pattern can be another.", "The remaining notes are on the crystal's structure and ground state.", "In an intermetallic compound, boride, carbide or silicide of a transition metal, the gap in r²SCAN can be too wide as well as too narrow.", "r²SCAN can choose the wrong magnetic order, or give one to a crystal that really has none."], "values": {"is_altermagnet": false, "largest_spin_moment_within_a_sphere_μB": 2.1}, "structure": {"cell": {"a": 6.282}, "sites": [["Nb", "4a", 0, 0, 0], ["V", "8c", 0.25, 0.25, 0.25], ["Al", "4b", 0.5, 0.5, 0.5]], "relaxed_in": "r²SCAN", "starting_structure": "a calculated one from the Alexandria database"}, "ground_state": {"method": "r²SCAN", "program": "dft", "energy_above_hull_meV_per_atom": 0, "magnetic_order": "antiferromagnetic"}, "notes_on_the_results": {"notes": ["It isn't an altermagnet, since an inversion takes one spin's atoms to the other's, which makes the two spins' bands the same at every k-point. None of the orders that were searched is one."]}}